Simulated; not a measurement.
{"formula": "CsCrF3", "space_group": "I4/mcm", "property": "relaxed structure and formation energy", "method": {"name": "r²SCAN+U (U = 1 eV on Cr)", "program": "dft", "known_error": "On oxides and halides with a U in our tests, it missed measured formation enthalpies by 0.03 eV per atom and volumes by 1% on average. Its competing phases and elements may have used any of our builds. Put on one zero, their energies agreed within 0.13 meV per atom in nine of ten, but about one magnetic run in fifty ended in another state."}, "notes": ["A learned potential took the relaxation's first steps, and DFT finished it. No distortion of lower symmetry was looked for, except any that an order of spins or orbitals brings, so the crystal may be unstable against one.", "The hull is built from a list of measured and predicted phases of these elements, in the same method. Most of those were relaxed by a learned potential and then loosely by DFT, which in a few left the potential's cell as it was.", "The energies of the metals with a U, and of O₂, F₂ and Cl₂, each have a shift that is fitted to measured formation enthalpies.", "In our tests on fluorides of Cr and Co, the method favoured the metal's higher valence by about 0.2 eV per metal atom, which bears on the energy above the hull.", "A label such as F1 counts that element's sites, in the structure's order.", "The formation energy is relative to bcc Cs, Cr's fitted energy and F₂'s fitted energy.", "Our list of phases has no other structure of this formula, so none was compared.", "Its gap is called direct or indirect in the zone of the magnetic cell, which is twice as large as the crystal's primitive cell and folds its bands.", "In our tests on five chlorides and bromides, the gap in r²SCAN with a U was up to 1.5 eV too narrow. We have tested no fluoride, whose gap may be several eV too narrow.", "r²SCAN+U can choose the wrong magnetic order, or give one to a crystal that really has none."], "caution": "Some of these results are doubtful; see the notes after them.", "structure": {"cell": {"a": 6.456, "c": 8.098}, "sites": [["Cs", "4a", 0, 0, 0.25], ["Cr", "4d", 0, 0.5, 0], ["F", "4b", 0, 0.5, 0.25], ["F", "8h", 0.215, 0.715, 0]], "relaxed_in": "r²SCAN+U (U = 1 eV on Cr)", "before_relaxation": {"source": "a calculated one from the Alexandria database", "space_group": "I4/mcm", "cell": {"a": 6.5, "c": 8.326}, "sites": [["Cs", "4a", 0, 0, 0.25], ["Cr", "4d", 0, 0.5, 0], ["F", "4b", 0, 0.5, 0.25], ["F", "8h", 0.2191, 0.7191, 0]]}}, "values": {"formation_energy_eV_per_atom": -2.872, "energy_above_hull_meV_per_atom": 41, "band_gap_eV": 2.57, "gap_is_direct": false, "least_direct_gap_eV": 2.6, "density_g_per_cm3": 4.76, "volume_Å3_per_atom": 16.88, "magnetic_order": "antiferromagnetic", "kind_of_order_is_decided_in_this_method": true, "net_moment_μB_per_formula_unit": 0.0, "dimensions_of_bonding": 3, "is_polar": false, "nearest_neighbours_Å": {"Cr–F": 1.96, "Cs–F": 3.07}, "neighbours": {"Cs": "12 F (8 at 3.07 and 4 at 3.23 Å) [distorted CsF₁₂ cuboctahedron]", "Cr": "6 F (2 at 1.96, 2 at 2.02 and 2 at 2.60 Å)", "F1": "2 Cr at 2.02 Å (180° apart) and 4 Cs at 3.23 Å", "F2": "2 Cr at 1.96 and 2.60 Å (180° apart) and 4 Cs at 3.07 Å"}, "shortest_distances_of_other_pairs_Å": {"Cs–Cr": 3.81}, "lowest_mixture_of_other_formulas": [{"formula": "Cs2CrF5", "space_group": "P4/mmm", "share_of_atoms": 0.533, "formation_energy_eV_per_atom": -3.122, "structure_is_by_analogy": true}, {"formula": "CsCrF4", "space_group": "P-62m", "share_of_atoms": 0.4, "formation_energy_eV_per_atom": -3.119, "structure_is_from": "the Materials Project"}, {"formula": "Cr", "share_of_atoms": 0.067}], "energy_above_that_mixture_meV_per_atom": 41}, "notes_on_the_results": {"notes": ["Through its 6 F, Cr shares corners with 6 Cr (Cr–F–Cr 180°). That count leaves out Cs.", "The relaxed crystal is itself among the listed phases, one built by analogy with a form of KCrF₃.", "The lowest calculated mixture of competing phases rests on the fitted energy of Cr, with which that metal's compounds are usually off by 0.1 eV for each of its atoms, and seldom by over 0.3. Alloys and other metal-rich compounds of Cr are left out in r²SCAN+U, and one of them might lower the mixture.", "Occupations of the d shells' natural orbitals, out of 1 for each spin, with U = 1 eV on Cr: Cr, majority 0.99 × 2, 0.98, 0.94, 0.19 and minority 0.13, 0.06, 0.05, 0.04, 0.03.", "The electrons with a U may settle in several states, and this is the lowest that a search found in this cell."]}, "run_times": {"relaxation_and_ground_state": ["The learned potential PET-OMat, first guess at the structure, which DFT may not use (10 atoms): 11 s on 4 vCPUs (AMD EPYC).", "r²SCAN+U single point, 13 runs (spin-polarised): from 9 s (10 atoms, 75 k-points) to 20 s (20 atoms, 32 k-points, light settings) on 4 vCPUs (Intel Xeon), summing to 2.9 min.", "r²SCAN+U single point (20 atoms, 108 k-points, spin-polarised): 8 s on 16 vCPUs (Intel Xeon).", "r²SCAN+U search for the lowest filling of the orbitals, 2 runs (spin-polarised, light settings): 6 s (10 atoms, 16 k-points) and 10 s (20 atoms, 8 k-points) on 4 vCPUs (Intel Xeon).", "r²SCAN+U relaxation (10 atoms, 75 k-points, spin-polarised, 5 steps): 16 s on 4 vCPUs (Intel Xeon).", "r²SCAN+U relaxation (20 atoms, 108 k-points, spin-polarised, 5 steps): 20 s on 16 vCPUs (Intel Xeon).", "r²SCAN+U single point with band energies, 2 runs (20 atoms, 108 k-points, spin-polarised): 14 s (bands at 10 k-points) and 18 s (bands at 43 k-points) on 16 vCPUs (Intel Xeon).", "Together these used 30 vCPU-minutes."]}}